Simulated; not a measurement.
{"formula": "CoRhAs", "space_group": "Pnma", "property": "surface energy and work function", "of": {"face": "(1 0 0)", "termination": "Rh, with Co at 0.62 Å beneath it as cut"}, "method": {"name": "r²SCAN on a slab", "program": "dft", "known_error": "In our r²SCAN tests on four faces of Fe and Ni, work functions were 0.25 to 1.0 eV too low, and Fe's mean surface energy matched measurement; other magnets' are untested."}, "notes": ["The slab was started in the crystal's magnetic order, and no other was tried at the face.", "The surface stress is rough: in our test on one face of a metal, it went from 0.8 to 1.9 N/m with the mesh and the thickness.", "The moments are sizes, for each element's outermost atoms, however deep those lie. Each is within a sphere whose radius is about 0.4 of its atom's shortest bond, so a change in that bond at the face changes the value by that alone.", "The slab is bare and stoichiometric. A learned potential (PET-OMat) chose its cut and starting positions, from which r²SCAN relaxed it. A reconstruction may have been missed, and no other thickness was tried.", "The remaining notes are on the crystal's structure and ground state.", "A real form can lie above another if it is made at high pressure or temperature. DFT can also misrank two forms, as r²SCAN puts rutile above anatase, and hcp Co above bcc.", "r²SCAN puts the magnetic metals Cr, Fe and Co too low in energy beside many of their compounds, so one that has been made can seem unstable, most of all where that element is among its competing phases.", "r²SCAN can give a metal moments that are too large, or that the real one lacks, and can choose the wrong order."], "caution": "The crystal's structure or ground state is in some doubt; see the notes after the results.", "structure": {"cell": {"a": 5.992, "b": 3.74, "c": 6.924}, "sites": [["Co", "4c", 0.1396, 0.25, 0.0605], ["Rh", "4c", 0.036, 0.25, 0.6674], ["As", "4c", 0.2634, 0.25, 0.3731]], "relaxed_in": "r²SCAN", "starting_structure": "a measured one from the Crystallography Open Database", "slab": {"atoms": 24, "thickness_A": 12.0, "surface_cell": {"a": 3.74, "b": 6.92, "gamma": 90.0}}}, "values": {"surface_energy_J_per_m2": 1.49, "work_function_eV": 4.53, "tensile_surface_stress_averaged_over_directions_N_per_m": 0.2, "outer_atoms_move_out_from_slab_middle_A": {"Rh": -0.27}, "moment_within_spheres_of_topmost_atoms_μB": {"Co": 1.32}, "their_moment_within_spheres_in_the_crystal_μB": {"Co": 0.85}}, "ground_state": {"method": "r²SCAN", "program": "dft", "energy_above_hull_meV_per_atom": 115, "magnetic_order": "ferromagnetic"}, "notes_on_the_results": {"notes": ["The cut breaks 23.2 Co–Rh (2.85 to 2.86 Å), 15.4 Rh–As (2.61 Å), 7.7 Co–As (2.30 Å), 7.7 Co–Co (2.65 Å) and 7.7 Rh–Rh (3.01 Å) bonds per nm², for the two new faces together.", "The remaining notes are on the crystal's structure and ground state.", "Another structure of this formula, one built by analogy with a form of NiRhAs, in space group P4/nmm, lies 6 meV per atom below the crystal."]}, "run_times": {"this_property": ["The learned potential PET-OMat, first guess at the structure, which DFT may not use (12 atoms): 16 s on 4 vCPUs (AMD EPYC).", "The learned potential PET-OMat, screening and relaxations of candidate slabs, 3 runs (at most 96 atoms): from 66 s (1 face) to 3.3 min (13 faces) on 16 vCPUs (AMD EPYC), summing to 5.7 min.", "r²SCAN relaxation in a fixed cell, 2 runs (spin-polarised, cell with vacuum): 72 s (24 atoms, 60 k-points, 6 steps) and 6.0 min (60 atoms, 24 k-points, 7 steps) on 16 vCPUs (AMD EPYC).", "r²SCAN relaxation in a fixed cell (24 atoms, 70 k-points, spin-polarised, cell with vacuum, 7 steps): 7.9 min on 4 vCPUs (Intel Xeon Platinum 8488C).", "r²SCAN single point, 4 runs (spin-polarised): from 37 s (12 atoms, 1,320 k-points) to 3.7 min (60 atoms, 48 k-points, cell with vacuum) on 16 vCPUs (AMD EPYC), summing to 6.5 min.", "r²SCAN single point, 2 runs (spin-polarised): 2.8 min (12 atoms, 1,344 k-points) and 10 min (24 atoms, 150 k-points, cell with vacuum) on 4 vCPUs (Intel Xeon).", "Together these used 6.6 vCPU-hours.", "These runs were for 3 cuts of its faces together."]}}